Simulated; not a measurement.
{"formula": "C14H14Cu2I2N4", "space_group": "P-1", "property": "orbital make-up of the electronic states", "method": {"name": "r²SCAN+rVV10, with Löwdin's projections of the states", "program": "our DFT code", "known_error": "In our tests on 61 crystals, our DFT code and VASP agreed within 0.05 eV on a centre and 1 point on a share nine times in ten, but another choice of orbitals often changes a share by 10 to 60% of itself, and typically moves a centre by 0.1 eV, or by 0.3 for an early metal's d and 0.7 for a metal's p."}, "notes": ["Our DFT code projects the states on free atoms' orbitals, made orthogonal by Löwdin's method, and our own script averages over energy, so counts and shares are approximate.", "A shell's centre is the mean energy of the middle 80% of its filled states, over all its element's atoms, and its marks are the means around their 10% and 90% points. Its count includes its share of the bonds, so a formally empty shell has one too.", "Energies are from the valence-band top, and states are counted down to −12 eV. A shell may have gaps between its marks, so its centre is a mean and needn't be a level. Weight in a distant band can pull a mark far out, and the centre too.", "The shares of the highest filled and the lowest empty state are means over any states that are degenerate with them. Those within 0.3 eV can differ, since a flatter band nearby can outweigh that state.", "The rest of the states lies in shells that aren't named, such as most elements' outer s, or in no orbital, as between the atoms. Most metals' empty p shells aren't projected on, so their neighbours' counts and shares take in part of that weight.", "These states are calculated without spin–orbit coupling, which would split I 5p.", "The remaining notes are on the crystal's structure and ground state.", "r²SCAN binds monovalent Cu in halides too weakly against divalent Cu and the metal, by 0.3 to 0.5 eV for each Cu atom in our tests against measurement. So it makes the real CuCl, CuBr and CuI unstable, and halides with less Cu too stable.", "r²SCAN+rVV10 puts Cu's and Ag's filled d levels too high, so such a compound's gap is typically 0.6 to 1.1 eV too narrow, and can close."], "caution": "Some of these results are doubtful; see the notes after them.", "structure": {"cell": {"a": 7.659, "b": 8.025, "c": 8.108, "alpha": 117.74, "beta": 89.98, "gamma": 109.75}, "sites": [["Cu", "2i", 0.1635, 0.397, 0.3694], ["C", "2i", 0.0423, 0.0198, 0.9226], ["C", "2i", 0.1561, 0.0117, 0.3183], ["C", "2i", 0.3165, 0.0589, 0.6138], ["C", "2i", 0.3119, 0.1197, 0.4789], ["C", "2i", 0.3869, 0.6605, 0.2271], ["C", "2i", 0.4676, 0.1754, 0.7657], ["C", "2i", 0.4669, 0.283, 0.4939], ["N", "2i", 0.099, 0.1061, 0.2519], ["N", "2i", 0.3831, 0.611, 0.3651], ["H", "2i", 0.0881, 0.182, 0.9673], ["H", "2i", 0.0874, 0.8461, 0.2553], ["H", "2i", 0.1635, 0.9744, 0.8992], ["H", "2i", 0.204, 0.9239, 0.5989], ["H", "2i", 0.2656, 0.5695, 0.1119], ["H", "2i", 0.477, 0.1387, 0.8774], ["H", "2i", 0.4749, 0.3228, 0.3825], ["I", "2i", 0.1418, 0.5501, 0.7432]], "relaxed_in": "r²SCAN+rVV10", "starting_structure": "a measured one from the Crystallography Open Database"}, "values": {"filled_shells": {"Cu 3d": {"electrons_per_atom": 9.7, "centre_eV": -1.03, "lower_mark_eV": -3.0, "upper_mark_eV": -0.2}, "C 2p": {"electrons_per_atom": 2.6, "centre_eV": -6.28, "lower_mark_eV": -9.7, "upper_mark_eV": -3.0}, "N 2p": {"electrons_per_atom": 3.4, "centre_eV": -5.81, "lower_mark_eV": -9.4, "upper_mark_eV": -2.8}, "H 1s": {"electrons_per_atom": 0.7, "centre_eV": -6.86, "lower_mark_eV": -10.3, "upper_mark_eV": -4.2}, "I 5p": {"electrons_per_atom": 5.6, "centre_eV": -2.02, "lower_mark_eV": -3.2, "upper_mark_eV": -0.4}}, "shares_within_0.3_eV_of_the_valence_band_top_percent": {"Cu 3d": 61, "I 5p": 26, "N 2p": 5, "C 2p": 4, "H 1s": 1, "the rest": 4}, "shares_within_0.3_eV_of_the_conduction_band_bottom_percent": {"C 2p": 64, "N 2p": 24, "Cu 3d": 4, "H 1s": 1, "I 5p": 1, "the rest": 5}, "shares_of_the_highest_filled_state_percent": {"Cu 3d": 61, "I 5p": 23, "N 2p": 7, "C 2p": 4, "H 1s": 1, "the rest": 4}, "shares_of_the_lowest_empty_state_percent": {"C 2p": 65, "N 2p": 23, "Cu 3d": 4, "H 1s": 1, "I 5p": 1, "the rest": 5}}, "ground_state": {"method": "r²SCAN+rVV10", "program": "our DFT code", "energy_above_hull_meV_per_atom": 225, "magnetic_order": "none"}, "notes_on_the_results": {"notes": ["What a shell has below the lowest energy that is counted, as in the 2s bands of N, O and F, is left out, so its count can be short. That limit may run through a band here, so the marks and centres of H 1s may depend on it."]}, "run_times": {"this_property": ["Our DFT code, r²SCAN+rVV10 single point with density of states (36 atoms, 4×4×4 k-mesh, 576-point k-mesh for the density of states): 89 s on 16 vCPUs (AMD EPYC)."]}}